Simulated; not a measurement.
{"formula": "Co3MnN4", "space_group": "I-42m", "property": "electric field gradients and quadrupole couplings", "method": {"name": "r²SCAN", "program": "dft", "known_error": "In our tests on 74 crystals, none a known magnet or with a U, 83 quadrupole couplings lay typically 10% from the measured ones, but small ones can be far off, and in four salts with nearly degenerate d orbitals Fe's Mössbauer splittings were mostly 1.6 to 3 times too large."}, "notes": ["The gradients are for atoms at rest. Vzz is the tensor's principal value of largest size. A coupling is the size of eQVzz/h, for the isotope's tabulated quadrupole moment Q (Stone, IAEA, INDC(NDS)-0833, 2021). A site's number counts its element's sites in the structure's order.", "The gradients are those of the magnetic state, whose order, uneven filling of the orbitals or slight distortion can give a site a gradient or an asymmetry that the structure's symmetry forbids. Where it makes a site's atoms differ, the largest is given. An NQR line leaves out the hyperfine field of that order, which would split it.", "The remaining notes are on the crystal's structure and ground state.", "r²SCAN can give a metal moments that are too large, or that the real one lacks, and can choose the wrong order.", "r²SCAN puts the magnetic metals Cr, Fe and Co too low in energy beside many of their compounds, so this crystal's energy above the hull may be too high."], "caution": "Some of these results are doubtful; see the notes after them.", "structure": {"cell": {"a": 4.291, "c": 8.602}, "sites": [["Co", "2a", 0, 0, 0], ["Co", "4d", 0, 0.5, 0.25], ["Mn", "2b", 0, 0, 0.5], ["N", "8i", 0.2413, 0.2413, 0.3785]], "relaxed_in": "r²SCAN", "starting_structure": "a calculated one from the Alexandria database"}, "values": {"sites": {"Co1": {"Vzz_1e21_V_per_m2": 0.18, "asymmetry": 0.0, "Vzz_axis": "along c", "isotope": "59Co", "quadrupole_coupling_size_MHz": 1.79, "highest_NQR_line_MHz": 0.383}, "Co2": {"Vzz_1e21_V_per_m2": -0.33, "asymmetry": 0.0, "Vzz_axis": "along c", "isotope": "59Co", "quadrupole_coupling_size_MHz": 3.36, "highest_NQR_line_MHz": 0.72}, "Mn": {"Vzz_1e21_V_per_m2": 0.23, "asymmetry": 0.0, "isotope": "55Mn", "quadrupole_coupling_size_MHz": 1.87, "highest_NQR_line_MHz": 0.56}, "N": {"Vzz_1e21_V_per_m2": -0.54, "asymmetry": 0.26, "isotope": "14N", "quadrupole_coupling_size_MHz": 0.268, "highest_NQR_line_MHz": 0.218}}}, "ground_state": {"method": "r²SCAN", "program": "dft", "energy_above_hull_meV_per_atom": 106, "magnetic_order": "ferrimagnetic"}, "notes_on_the_results": {"notes": ["By Löwdin's projections, Co1's d orbitals hold 7.46 electrons, and dxy + dx²−y² − (dxz + dyz)/2 − dz² is −0.04, with z along the axis of Vzz; Co2's d orbitals hold 7.48 electrons, and dxy + dx²−y² − (dxz + dyz)/2 − dz² is +0.03, with z along the axis of Vzz. These counts move charge from anions to cations, so they compare only between sites with like neighbours, and to about 0.03 electron. A positive imbalance makes Vzz more positive, but uneven p orbitals, which aren't counted, often outweigh it.", "At Mn and N, a coarser mesh of k-points may change the gradient by up to a quarter, or by 0.04 × 10²¹ V/m² where it is small.", "The remaining notes are on the crystal's structure and ground state.", "Against the structure on which the magnetic orders were first compared, the lowest one's relaxation strains the crystal by up to 1.2%."]}, "run_times": {"this_property": ["r²SCAN single point with electric field gradients, 2 runs (8 atoms, spin-polarised): 72 s (15×15×15 k-mesh) and 2.0 min (5,488 k-points) on 16 vCPUs (AMD EPYC).", "r²SCAN single point (8 atoms, 1,024 k-points, spin-polarised): 1.8 min on 4 vCPUs (AMD EPYC).", "Together these used 58 vCPU-minutes."]}}